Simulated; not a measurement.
{"series": "The resistance of grain boundaries in Ni (fcc): the misorientation of the (113) twin, on other planes through [1-10]", "what_changes": "the plane's inclination to (113). A member keeps its usual name, which may be another description of the same boundary.", "about": "These values are gathered from the members' own records, and the series may have further members that aren't given here. A pair of members is compared in the methods that have both. The methods disagree on it if two put it in opposite orders, each by more than any stated margin, and it's otherwise too close to tell if one is within that margin. Signs are counted likewise. A percentage is null where the mean size is within the margin. Agreement between methods doesn't show that they're right.", "quantities": [{"quantity": "the specific resistance at 300 K, in fΩ m²", "methods_and_checks": ["The resistance leaves out the perfect crystals' ballistic one. In a magnet each spin's resistance is found alone, and the two are combined in parallel. This method missed its lab check. As a share of what measured polycrystals show for each boundary crossed, which is itself uncertain by up to twofold, the median resistance of clean coincidence boundaries was about 90% in Al, 20% in Cu and 20% in Ni. Against less certain measurements it was about 50% in Au and 80% in Mo. Aluminium's coherent twin resisted 9 times as much as in its one measurement, in each of two programs. Earlier studies by this method missed too, as real boundaries in bulk metals resisted more than the calculated ones."], "members": [{"member": "Σ11 (113)[1-10] symmetric tilt boundary, at 0.0°"}, {"member": "Σ11 (77-1)/(-5-57)[1-10] asymmetric tilt boundary, at 70.5°"}]}]}